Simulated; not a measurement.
{"formula": "Ca2MgCr2O8·2H2O", "space_group": "P-1", "property": "effective masses", "method": {"name": "r²SCAN+U without spin–orbit coupling or phonons, as the bare bands' conductivity masses, averaged over each edge's carriers at 300 K", "program": "The DFT code and BoltzTraP2 26.3.1"}, "notes": ["A carrier's mass is the harmonic mean over directions.", "The distance to the next band is the least at one k-point, among the states within 0.1 eV of the edge.", "A density-of-states mass is that of one band with both spins which would hold as many carriers.", "The moments are held in their order, which a real crystal may have lost at 300 K. Another order, even of nearly the same energy, can halve or double a heavy mass.", "These masses can depend strongly on the U, and with the same U two codes differed by a quarter in one of our tests. Real carriers in such a crystal may hop as small polarons, which are left out.", "Coordinates of k are in the reciprocal axes of the conventional cell.", "The remaining notes are on the crystal's structure and ground state.", "r²SCAN+U can choose the wrong magnetic order, or give one to a crystal that really has none."], "caution": "Some of these results are doubtful; see the notes after them.", "values": {"electron_mass_mₑ": 8.3, "electron_masses_by_direction_mₑ": {"at 11° from [011]": 4.3, "at 4° from [110]": 9.3, "at 16° from [1−11]": 43}, "electron_density_of_states_mass_mₑ": 8.1, "effective_density_of_conduction_states_at_300_K_per_cm3": 5.8e+20, "conduction_bottom_at": "near k = (0.13, 0.24, −0.32)", "distance_to_the_next_conduction_band_of_its_spin_eV": 0.08, "distance_to_the_conduction_bottom_of_the_other_spin_eV": 0.85, "hole_mass_mₑ": 7.5, "hole_masses_by_direction_mₑ": {"at 20° from [110]": 3.7, "at 16° from c": 11, "at 9° from [1−10]": 28}, "hole_density_of_states_mass_mₑ": 6.4, "effective_density_of_valence_states_at_300_K_per_cm3": 4e+20, "valence_top_at": "zone-boundary point k = (0.5, 0, −0.5)", "distance_to_the_next_valence_band_of_its_spin_eV": 0.0, "distance_to_the_valence_top_of_the_other_spin_eV": 2.18}, "structure": {"cell": {"a": 5.551, "b": 5.867, "c": 6.96, "alpha": 107.97, "beta": 96.84, "gamma": 109.28}, "sites": [["Ca", "2i", 0.3444, 0.6989, 0.2272], ["Mg", "1a", 0, 0, 0], ["Cr", "2i", 0.3323, 0.6635, 0.7537], ["O", "2i", 0.0747, 0.6619, 0.8717], ["O", "2i", 0.0773, 0.9548, 0.2752], ["O", "2i", 0.2879, 0.3518, 0.6162], ["O", "2i", 0.355, 0.8446, 0.6091], ["O", "2i", 0.3983, 0.2446, 0.0489], ["H", "2i", 0.0752, 0.1578, 0.6884], ["H", "2i", 0.1625, 0.1191, 0.4006]], "relaxed_in": "r²SCAN+U (U = 1 eV on Cr)", "starting_structure": "a calculated one from the Open Quantum Materials Database"}, "ground_state": {"method": "r²SCAN+U", "program": "dft", "energy_above_hull_meV_per_atom": 47, "magnetic_order": "ferromagnetic", "kind_of_order_is_decided_in_this_method": false}, "notes_on_the_results": {"notes": ["The gap of these bands, 0.66 eV, is well under HSE06's, 2.39, but HSE06 can overstate the gaps of such compounds, so either may be the nearer.", "The remaining notes are on the crystal's structure and ground state.", "The magnetic order is undecided, since the lowest states are too close to rank with confidence.", "The gap depends on the order: in r²SCAN+U and on the same k-points, another state, with opposed spins and no net moment, has a gap that is 0.13 eV wider.", "In our tests on oxides of tetravalent or pentavalent Cr, so narrow a gap in r²SCAN with a U was typically a quarter of HSE06's. So it may be several times too narrow, though the only one that we could set against measurement was too wide."], "on_the_method": {"known_error": "We have no test on magnets or on bands as narrow as its electrons' and holes', whose masses depend strongly on the functional and the U, and whose real carriers often hop as small polarons."}}, "run_times": {"this_property": ["r²SCAN+U single point with band energies, 6 runs (19 atoms, 240 k-points, spin-polarised): from 27 s (bands at 1 k-point) to 58 s (bands at 320 k-points) on 16 vCPUs, summing to 4.0 min.", "BoltzTraP2, band interpolation and Boltzmann transport (19 atoms, 4 bands, 451 irreducible k-points): 12 s on 4 vCPUs (AMD EPYC).", "Together these used 64 vCPU-minutes."]}}